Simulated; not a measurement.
{"formula": "MoSeS", "space_group": "P-3m1", "property": "relaxed structure and formation energy", "method": {"name": "r²SCAN+rVV10", "program": "dft", "known_error": "On layered crystals in our tests, it missed measured formation enthalpies by 0.08 eV per atom and volumes by 1.9% on average. Its competing phases and elements may have used any of our builds. Put on one zero, their energies agreed within 0.13 meV per atom in nine of ten, but about one magnetic run in fifty ended in another state."}, "notes": ["A learned potential took the relaxation's first steps, and DFT finished it. No distortion of lower symmetry was looked for, except any that an order of spins or orbitals brings, so the crystal may be unstable against one.", "The hull is built from a list of measured and predicted phases of these elements, in the same method. Most of those were relaxed by a learned potential and then loosely by DFT, which in a few left the potential's cell as it was.", "In our tests the cohesive energies of 22 transition metals missed by 0.4 eV per atom on average, and a compound carries its elements' errors in proportion.", "The formation energy is relative to bcc Mo, trigonal Se and orthorhombic S₈."], "caution": "Some of these results are doubtful; see the notes after them.", "structure": {"cell": {"a": 3.241, "c": 12.871}, "sites": [["Mo", "2c", 0, 0, 0.2375], ["Se", "2d", "1/3", "2/3", 0.3688], ["S", "2d", "1/3", "2/3", 0.1193]], "relaxed_in": "r²SCAN+rVV10", "before_relaxation": {"source": "a calculated one from the Materials Project", "space_group": "P-3m1", "cell": {"a": 3.253, "c": 13.617}, "sites": [["Mo", "2c", 0, 0, 0.2409], ["Se", "2d", "1/3", "2/3", 0.3649], ["S", "2d", "1/3", "2/3", 0.1294]]}}, "values": {"formation_energy_eV_per_atom": -0.858, "energy_above_hull_meV_per_atom": 16, "cohesive_energy_eV_per_atom": 4.78, "band_gap_eV": 0.85, "gap_is_direct": false, "least_direct_gap_eV": 1.65, "density_g_per_cm3": 5.87, "volume_Å3_per_atom": 19.52, "magnetic_order": "none", "dimensions_of_bonding": 2, "is_polar": false, "nearest_neighbours_Å": {"Mo–S": 2.41, "Mo–Se": 2.52}, "neighbours": {"Mo": "3 S at 2.41 Å, 3 Se at 2.52 Å and 6 Mo at 3.24 Å [MoS₃Se₃ trigonal prism]", "Se": "3 Mo at 2.52 Å", "S": "3 Mo at 2.41 Å"}, "lowest_mixture_of_other_formulas": [{"formula": "Mo3Se4S2", "space_group": "Cmcm", "share_of_atoms": 0.75, "formation_energy_eV_per_atom": -0.834, "structure_is_from": "our own calculations"}, {"formula": "MoS2", "space_group": "P6_3/mmc", "share_of_atoms": 0.25, "formation_energy_eV_per_atom": -0.991, "structure_is_from": "the Materials Project"}], "energy_above_that_mixture_meV_per_atom": 16}, "measured": ["Measured on MoSSe (P3m1): band gap 1.96 eV (film, 1 layer, 13 K, scanning tunnelling spectroscopy).", "Measured on MoSSe (Janus 1H monolayer, P3m1): optical gap 1.75 eV (monolayer, 77 K, photoluminescence).", "Measured on MoSeS (P3m1): optical gap 1.78 eV (film, 1 layer, 0 K, photoluminescence of the neutral exciton)."], "notes_on_the_results": {"notes": ["Through its 3 Se and 3 S, Mo shares edges with 6 Mo.", "The strongest bonds, judged by their lengths, form layers, and the shortest contact between those is S–S at 3.60 Å.", "Another structure of this formula, one from the Materials Project in space group P-6m2, lies 3 meV per atom below the crystal, which counts as a tie, and has nearly the same volume.", "No moments survive from a start with parallel spins.", "The band gap is indirect, from Γ to a point near k = (0.18, 0.18, 0). The least direct gap lies at H. Here k is in the reciprocal axes of the conventional cell.", "At its size, the gap in r²SCAN+rVV10 is typically 20 to 40% too narrow, by our tests, and can be under half the real one."]}, "run_times": {"relaxation_and_ground_state": ["r²SCAN+rVV10 single point, 2 runs (6 atoms): 5 s (98 k-points, spin-polarised) and 11 s (576 k-points) on 4 vCPUs (Intel Xeon 6975P-C).", "r²SCAN+rVV10 relaxation, 3 runs (6 atoms): from 8 s (225 k-points, 3 steps) to 17 s (98 k-points, 9 steps) on 4 vCPUs (Intel Xeon), summing to 38 s.", "r²SCAN+rVV10 single point with band energies, 3 runs (6 atoms, 225 k-points): from 5 s (bands at 21 k-points) to 16 s (bands at 179 k-points) on 4 vCPUs (Intel Xeon), summing to 28 s.", "Together these used 5.5 vCPU-minutes."]}}